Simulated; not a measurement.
{"formula": "TiO2", "space_group": "Pbcn", "property": "point defect", "of": {"defect": "Nb on Ti's site"}, "method": {"name": "HSE06 supercell at one k-point, with the atoms held where r²SCAN left them after a search in PBEsol, and corrected for its size", "program": "VASP 6.6.1, with our DFT code for the band gap and the permittivities, and pydefect 0.10.1 for the correction", "known_error": "Twenty donors' levels were 0.13 eV from measured ones on average, but the eight deeper than 0.1 eV were 0.3 off and the worst 1.2."}, "notes": ["Charges from +1 to −1 were calculated, in a supercell of 96 atoms whose images lie 10.6 Å apart. There, at one mean-value k-point, away from Γ, VASP relaxed ten defect structures with PBEsol, and then, with r²SCAN, the best at each charge that the defect held. A relaxation stops, often at its first step in the second functional, once it is predicted to gain under 4 meV more in the first or 8 meV in the second, and that gain is counted. One that runs out of steps may have up to 50 meV left. The size correction (after Kumagai and Oba) uses a static permittivity of 31 to 88 by axis.", "Only the nearest neighbours are listed, so longer bonds may be left out.", "In such a compound of Ti, HSE06's gap may be too wide as well as too narrow, and the levels' depths err with it.", "The remaining notes are on the crystal's structure and ground state.", "A real form can lie above another if it is made at high pressure or temperature. DFT can also misrank two forms, as r²SCAN puts rutile above anatase, and hcp Co above bcc.", "In a wide-gap oxide of Ti, V, Nb, Ta, Mo or W, the gap in r²SCAN is typically 0 to 15% below the measured edge of absorption, by our tests."], "caution": "Some of these results are doubtful; see the notes after them.", "structure": {"cell": {"a": 4.545, "b": 5.513, "c": 4.894}, "sites": [["Ti", "4c", 0, 0.1757, 0.25], ["O", "8d", 0.2289, 0.1182, 0.5808]], "relaxed_in": "r²SCAN", "starting_structure": "a measured one from the Crystallography Open Database"}, "values": {"host_band_gap_eV": 4.19, "stable_charges": null, "transition_levels": [{"charges": "+1/0", "above_valence_band_eV": null, "below_conduction_band_eV": null}]}, "ground_state": {"method": "r²SCAN", "program": "our DFT code", "energy_above_hull_meV_per_atom": 8, "magnetic_order": "none"}, "notes_on_the_results": {"notes": ["VASP then ran HSE06 on two of the defect's structures and on the perfect cell, with the atoms held. Those are the states that were stable in r²SCAN or might become so, with any other spin that lay lowest in PBEsol but that neither of the two could hold, and the hybrid hasn't tested any other charge. The valence-band top is the perfect cell's highest level, moved by r²SCAN's step from its k-point to the true top, and the gap of 4.2 eV is HSE06's by our DFT code.", "The study in r²SCAN has these doubts. An electron traps itself beside it by 0.36 eV, and in the perfect crystal by 0.24 eV, so the defect hardly binds it, and the energy and levels at a charge of 0 aren't counted. The hybrid ran only on its structures, so a level beside a charge of 0 isn't settled here either.", "As the Fermi level rises through the gap, the defect's charge seems to go from +1 to 0. (+1/0) isn't settled, and came out 3.70 eV above the valence-band top and 0.49 eV below the conduction-band bottom. No negative state was found to be stable in the gap (but no starting structure put a second electron into the first one's distortion).", "Counting from the valence-band top, the study from r²SCAN's energies, in the same gap, has (+1/0) at 3.83 eV. That study's energy at a charge of 0 isn't plain r²SCAN's, whose self-interaction tends to spread a carrier. The trapped electron's energy is taken from its orbital, as calculated in the same structure without that carrier. Not all of that study's levels are settled.", "At a charge of +1, it has 6 O at 1.91 to 2.12 Å, where Ti had 6 O at 1.87 to 2.10 Å. At a charge of 0, with one unpaired electron and 62% of the atoms' spin on one Ti, it has 6 O at 1.91 to 2.14 Å, where Ti had 6 O at 1.87 to 2.10 Å.", "With self-interaction taken out, the study in r²SCAN traps an electron 0.36 eV from the conduction-band bottom, at a charge of 0. Methods can differ by half an eV or more on such a carrier, even on one structure.", "Where Nb has a partly filled d or f shell, its levels are less sure, since its structures and spins come from semilocal functionals, and a hybrid too can misplace such a shell. At a charge of −1 the extra electrons spread widely from each of the search's usual starting structures that settled in PBEsol, whose conduction band lies too low. So four distorted starting structures were relaxed again at a k-point where that band lies 0.11 eV higher. None gave a settled structure with those electrons localised in the gap. A DX centre isn't ruled out.", "The remaining notes are on the crystal's structure and ground state.", "The crystal lies 8 meV per atom above another structure of this formula, a measured one (COD 7206075) in space group I4_1/amd."]}, "run_times": {"this_property": ["Our DFT code, r²SCAN single point (12 atoms, 72 k-points): 7 s on 4 vCPUs (AMD EPYC).", "Our DFT code, HSE06 single point with band energies (12 atoms, 54 k-points, bands at 4 k-points): 35 s on 16 vCPUs (AMD EPYC).", "Our DFT code, r²SCAN single point with band energies (12 atoms, 192 k-points, bands at 4 k-points): 8 s on 4 vCPUs (AMD EPYC).", "Our DFT code, r²SCAN DFPT Γ-point phonons, permittivity and Born charges with their ground state (12 atoms, 72 k-points, further k-points of its own for the field's response): 19 s on 16 vCPUs (AMD EPYC).", "pydefect, finite-size charge corrections, 20 runs: 2 to 3 s each on 4 vCPUs (AMD EPYC), summing to 47 s.", "Its runs, timed or not, include those on the perfect crystal, and the semilocal search for the defect's structures."]}}